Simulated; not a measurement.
{"material": "amorphous Fe₅₀Co₃₁B₁₀W₉", "nominal_atomic_percent": {"B": 10.0, "Co": 31.0, "Fe": 50.0, "W": 9.0}, "how_its_cells_were_made": "The learned potential PET-OMat-S 1.0 cooled 4 melts of about 100 atoms (starting temperature 3500 to 3800 K) at 95 to 110 K/ps, with its pressure corrected to DFT's, to 45% of their starting temperature, and then to 300 K in a few ps. VASP, in r²SCAN at one k-point, with collinear spin from a ferromagnetic start, then relaxed each glass's atoms and volume at 0 K. So fast a quench leaves more disorder than a real glass has, and the composition may really crystallise or unmix.", "cell": "Number 3 of 4. One cell's values scatter about the glass's.", "atoms_in_the_cell": {"B": 10, "Co": 30, "Fe": 49, "W": 9}, "structure": {"method": "A learned potential's quench, relaxed in r²SCAN by VASP.", "cubic_cell_side_angstrom": 10.357, "positions_angstrom": {"B": [[3.24, 5.74, 7.13], [3.65, 2.65, 1.81], [2.77, 6.33, 1.47], [6.52, 7.55, 7.87], [0.12, 9.83, 4.15], [9.09, 2.43, 10.04], [3.73, 9.3, 4.87], [6.59, 9.04, 3.2], [7.25, 8.91, 4.84], [1.6, 1.02, 6.71]], "Co": [[4.55, 5.97, 0.34], [7.85, 5.97, 8.15], [0.38, 1.43, 0.18], [9.45, 3.27, 1.6], [7.84, 3.43, 3.67], [3.3, 7.62, 6.09], [3.95, 0.23, 9.27], [5.37, 5.97, 6.78], [5.52, 3.07, 2.78], [9.33, 1.6, 3.37], [2.2, 9.8, 3.48], [7.81, 4.71, 6.11], [6.73, 1.02, 2.85], [5.76, 9.2, 8.94], [9.25, 8.64, 5.21], [1.49, 5.29, 5.75], [6.04, 3.63, 7.12], [1.46, 9.57, 5.77], [9.95, 4.69, 7.47], [5.7, 2.32, 5.04], [9.14, 5.37, 2.56], [7.89, 0.67, 4.93], [0.2, 3.7, 3.89], [0.42, 0.11, 2.22], [1.61, 7.04, 7.57], [8.59, 0.9, 1.06], [8.18, 3.34, 8.51], [5.78, 7.29, 2.11], [1.83, 4.4, 8.09], [7.6, 1.74, 7.03]], "Fe": [[9.24, 2.92, 5.68], [9.64, 6.93, 6.83], [0.56, 3.85, 9.99], [8.68, 4.89, 10.23], [2.17, 8.63, 9.29], [9.19, 0.45, 8.8], [4.03, 4.56, 8.75], [4.3, 7.26, 8.47], [2.77, 2.3, 10.12], [7.02, 0.86, 9.33], [1.57, 5.54, 3.28], [8.52, 7.23, 1.08], [0.08, 8.94, 7.82], [4.19, 8.39, 0.46], [4.9, 3.67, 0.6], [2.65, 4.37, 0.97], [4.3, 5.31, 2.66], [5.4, 0.86, 7.14], [6.07, 4.94, 4.48], [1.4, 0.41, 8.77], [9.94, 0.62, 6.27], [8.31, 8.2, 9.02], [3.89, 1.17, 3.26], [3.71, 5.69, 4.94], [5.28, 2.4, 8.98], [2.49, 10.35, 0.96], [2.33, 6.22, 9.76], [5.4, 7.58, 4.44], [4.69, 9.46, 2.63], [3.81, 3.76, 6.39], [9.49, 5.76, 4.77], [7.79, 7.23, 3.48], [5.33, 8.66, 6.52], [3.38, 1.16, 5.55], [8.6, 9.61, 2.94], [5.63, 10.28, 4.8], [0.15, 2.35, 8.06], [1.69, 8.09, 1.17], [7.35, 7.02, 5.89], [3.21, 9.75, 7.27], [7.15, 2.78, 0.64], [6.32, 4.73, 9.36], [1.1, 7.46, 5.02], [1.41, 3.01, 6.11], [1.14, 1.39, 4.44], [3.04, 2.04, 7.8], [0.54, 5.8, 1.1], [6.48, 7.06, 10.05], [10.27, 6.66, 9.3]], "W": [[10.31, 7.78, 2.87], [5.08, 0.99, 0.93], [1.43, 2.49, 2.1], [3.16, 7.61, 3.22], [7.66, 9.53, 7.05], [6.91, 9.35, 0.96], [6.82, 5.09, 1.73], [10.03, 9.23, 0.29], [3.02, 3.41, 3.98]]}}, "density": {"method": "The volume that VASP's r²SCAN gave after the learned potential's quench.", "known_error": "Against 31 measured amorphous metals it was 3% high on average, and its root-mean-square error in a change was 9%.", "g_per_cm3": 9.37}}